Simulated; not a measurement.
{"formula": "BaSi2", "space_group": "P6/mmm", "property": "plasma frequency and Fermi velocity", "method": {"name": "r²SCAN", "program": "The DFT code and BoltzTraP2 26.3.1", "known_error": "In our tests on 28 metals, its plasma frequencies missed the measured ones by 13% in the median and were mostly too high, most of all in the magnets Fe and FeSn, at 1.7 and 2.6 times the measured."}, "notes": ["BoltzTraP2 interpolated the bands from 520 irreducible k-points. The sums over the Fermi surface are at 300 K, without spin–orbit coupling. The plasma frequency is Drude's, unscreened. All electrons are taken to have one mean free path λ, which isn't calculated. Correlations that make electrons heavier are left out.", "The remaining notes are on the crystal's structure and ground state.", "A real form can lie above another if it is made at high pressure or temperature. DFT can also misrank two forms, as r²SCAN puts rutile above anatase, and hcp Co above bcc."], "caution": "The crystal's structure or ground state is in some doubt; see the notes after the results.", "values": {"plasma_frequency_eV": 5.32, "rms_fermi_velocity_1e5_m_per_s": 6.57, "resistivity_times_mean_free_path_1e-16_ohm_m2": 12.3, "lowest_plasma_frequency_eV": 2.96, "highest_plasma_frequency_eV": 6.16, "resistivity_times_mean_free_path_along_best_axis_1e-16_ohm_m2": 9.27, "resistivity_times_mean_free_path_along_worst_axis_1e-16_ohm_m2": 34.7}, "structure": {"cell": {"a": 4.13, "c": 5.113}, "sites": [["Ba", "1a", 0, 0, 0], ["Si", "2d", "1/3", "2/3", 0.5]], "relaxed_in": "r²SCAN", "starting_structure": "a calculated one from the Materials Project"}, "ground_state": {"method": "r²SCAN", "program": "dft", "energy_above_hull_meV_per_atom": 63, "magnetic_order": "none"}, "notes_on_the_results": {"notes": ["The plasma frequency is 6.16 eV in the ab plane and 2.96 along c, with a root mean square of 5.32. On their own k-mesh, these sums have 0.63 states per eV and atom at the Fermi level.", "The resistivity times λ is 9.27 × 10⁻¹⁶ Ω m² in the ab plane and 34.7 along c, with a harmonic mean of 12.3.", "The remaining notes are on the crystal's structure and ground state.", "The crystal lies 63 meV per atom above another structure of this formula, one from the Materials Project in space group Pnma."]}, "run_times": {"this_property": ["r²SCAN single point with band energies, 5 runs (3 atoms, 800 k-points): from 7 s (bands at 80 k-points) to 12 s (bands at 320 k-points) on 4 vCPUs (AMD EPYC), summing to 48 s.", "BoltzTraP2, band interpolation and Boltzmann transport, 3 runs (3 atoms, 2 bands): from 8 s (80 irreducible k-points) to 12 s (520 irreducible k-points) on 4 vCPUs (AMD EPYC), summing to 29 s.", "Together these used 5.1 vCPU-minutes."]}}